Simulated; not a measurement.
{"film": "amorphous In–Ga oxide (In:Ga = 2:1)", "defect": "an oxygen vacancy", "method": "Plane-wave PAW DFT in VASP 6.6.1, with the potentials In_d, Ga_d_GW, Zn, O and H, at 450 eV, in a periodic amorphous cell of about 72 metal atoms, made self-consistent at the one k-point (¼, ¼, ¼). Each run begins with a rough one in PBEsol, which in a charged cell gives a BRMIX warning, as it starts from neutral atoms. Every run is a single point at a structure that r²SCAN relaxed in our DFT code, in a cell that a learned potential had quenched. A defect's structure is a minimum from a search about one site. It needn't be the lowest there, nor its charge the stable one. The cell has one defect for about 100 O, and a uniform background cancels any charge. Its O are matched to the perfect film's by the least movement, which also names any vacant site, and a distance from the defect is from the nearest of that site and its H. r²SCAN and LAK are meta-GGAs, and HSE06 is a screened hybrid. A shift is a core electron's binding energy, as XPS sees it, less its element's mean in the perfect cell. An initial-state shift has no hole, and is that of the depth of r²SCAN's 1s level, for the metals too. A shift with the hole comes from the cost in total energy of taking an electron from one atom's O 1s, In 3d, Ga 2p or Zn 2p shell and out of the cell, while the valence electrons relax, without spin, and the atoms and the other core electrons are held. That cost less the 1s level's depth is set against its mean over eight O, or two atoms of that metal, drawn at random from the perfect cell, and the difference is added to the initial-state shift. A defect's cell is aligned with the perfect one on the levels of the half of the atoms that lie furthest from the defect. The atoms described are any hydroxyl's O, the nearest metal to any H on metal and, where electrons are trapped, the nearby metal or pair of metals whose spheres gain most s electrons in r²SCAN. Beside an H, those must also match the metals that hold the electrons in our DFT code. If that leaves no O or no metal, the most changed one is added, which is that within 4 Å whose 1s level the defect moves most, up or down. In, Ga and Zn count as bonded to O within 2.65, 2.35 and 2.5 Å, and to H within 2.45, 2.2 and 2.25, and H to O within 1.3.", "film's_making": "The film is modelled by 8 cubic, periodic and stoichiometric cells of 180 atoms, with no surface and no hydrogen of their own. A learned potential cooled each from a melt, at 10 K/ps from 1,900 to 700 K, at no pressure. r²SCAN relaxed the cells to zero pressure, though a cube keeps a shear stress of about 1 GPa, and aged them: it put a vacancy (neutral, and +2) or a proton at each O, or a hydride beside each metal atom, relaxed, undid that and relaxed again, and kept any form that was over 0.04 eV lower with no O–O or metal–metal bond. A wider search can still find lower ones. A sputtered or ALD film isn't made so, and its structure may differ.", "known_errors": "An initial-state shift can have the wrong sign beside a defect: in our first 450 or so defects, r²SCAN's hole added 0.4 to 1.0 eV at a hydroxyl, and took 0.3 to 1.0 eV from a metal with trapped electrons, 0.2 ± 0.1 from a hydride's metal and 0.1 ± 0.2 from an O beside a vacancy. Beside a charged defect that was alone, with no free carriers, the shifts would be roughly 0.2 eV higher for each positive charge and lower for each negative one, which can be 100% of them, and that isn't added. The few drawn atoms leave the zero of the shifts with a hole unsure by about 0.04 eV, or 8% of a shift of 0.5 eV. In five defects' cells, a cutoff of 600 eV or four k-points moved r²SCAN's shifts by at most 0.01 eV, or 2% of their mean size. Between gases, such shifts were within about 5% of those of PySCF with all electrons, though each metal had only two or three gases. No larger cell was tried, and no second code has repeated a film.", "lab_check": "Against hydroxyls' measured O 1s shifts in eight crystalline hydroxides and oxyhydroxides, r²SCAN's were 14% (0.16 eV) off on average, mostly too small, which passes our bar of 25%. LAK's and HSE06's were 12% off. In amorphous InGaZnO₄, ZnGa₂O₄ and ZnAl₂O₄, seven separations of O 1s from a metal's line, less the same in that metal's own oxide, were 92% (0.23 eV) off in r²SCAN, which misses that bar, though the sources themselves scatter by 0.1 to 0.3 eV. The shifts of metal–metal bonds in GaSe and InSe had the right sign and were 33% too small, but are too few for a test. No shift at a vacancy or a hydride was checked.", "series": "XPS shifts: oxygen vacancies in amorphous In–Ga oxide (In:Ga = 2:1)", "cell": {"name": "cell 4, site 86", "atoms_with_no_defect": "In48 Ga24 O108", "side_Å": 13.19, "film's_density_g/cm³": 6.44}, "charge": "+2", "metals_about_the_vacant_site_in_the_perfect_film": "In2Ga", "atoms_within_4_Å_of_the_defect_or_described_below,_by_their_numbers_in_this_cell,_xyz_in_Å": "the vacant site: 0.00 0.00 0.00; Ga 57: 1.89 -0.17 -0.56; O 142: 1.16 1.59 -0.52; In 24: -0.64 1.08 -1.76; O 126: 1.50 -1.69 0.36; O 174: -1.68 1.63 -0.03; O 92: 0.78 -0.48 -2.32; In 32: -2.22 0.13 1.40; O 113: -2.23 -1.72 0.51; O 81: -0.59 -0.34 2.85; O 79: 2.72 0.41 1.17; In 45: 1.47 -0.88 2.49; O 77: -2.07 -0.47 -2.50; Ga 66: 2.32 2.30 0.99; In 37: -0.60 3.37 0.94; O 154: 0.74 2.54 2.40; O 94: 3.41 -0.02 -1.60; In 2: -3.27 -1.59 -1.26; In 1: 1.55 -3.49 -0.73; O 148: 0.61 2.12 -3.22; O 156: -2.27 1.81 2.60; In 27: -0.48 -1.73 -3.50", "about_this_form": ["A wider search in r²SCAN has since found a lower form at this site and charge."], "atoms": [{"line": "O 1s of atom 79", "is": "the most changed O within 4 Å", "neighbours_(and_how_many_O_each_metal_has)": "Ga at 1.93 Å (6 O), Ga at 2.02 Å (5 O), In at 2.22 Å (6 O), In at 2.23 Å (6 O)", "from_the_defect_Å": 3.0, "in_the_perfect_film": "Ga at 1.85 Å (5 O), Ga at 2.05 Å (5 O), In at 2.18 Å (6 O), In at 2.29 Å (7 O)", "moved_from_there_Å": 0.23, "initial-state_shift_in_r²SCAN_eV": -0.08, "of_which_the_change_from_the_perfect_film_eV": -0.36, "shift_with_the_hole_eV": {"r²SCAN": -0.05, "LAK": -0.06, "HSE06": -0.06}}, {"line": "In 3d of atom 37", "is": "the most changed metal within 4 Å", "neighbours": "O at 2.09, 2.15, 2.16, 2.23 and 2.27 Å; nearest metal Ga at 3.12 Å", "from_the_defect_Å": 3.55, "in_the_perfect_film": "O at 2.09, 2.17, 2.18, 2.18, 2.24 and 2.41 Å; nearest metal Ga at 3.12 Å", "moved_from_there_Å": 0.32, "initial-state_shift_in_r²SCAN_eV": 0.3, "of_which_the_change_from_the_perfect_film_eV": 0.46, "shift_with_the_hole_eV": {"r²SCAN": 0.18, "LAK": 0.23, "HSE06": 0.19}}], "other_atoms_within_4_Å": {"columns": "the atom (and its neighbours), its distance from the defect in Å, its initial-state shift in r²SCAN, and the change in that from the perfect film, in eV", "rows": ["Ga 57 (5 O) 1.98 -0.17 -0.09", "O 142 (In2Ga2, was In3Ga) 2.03 0.14 0.11", "In 24 (6 O, was 7 O) 2.16 0.08 0.00", "O 126 (In2Ga, was In3Ga) 2.29 -0.23 0.12", "O 174 (In3, was In3Ga) 2.35 0.05 0.23", "O 92 (In3Ga) 2.49 0.38 0.16", "In 32 (5 O) 2.63 0.14 0.09", "O 113 (In3) 2.86 -0.05 0.19", "O 81 (In4) 2.93 0.29 -0.07", "In 45 (6 O) 3.02 0.15 -0.29", "O 77 (In4) 3.28 0.56 0.09", "Ga 66 (6 O, was 5 O) 3.41 -0.06 -0.05", "O 154 (In2Ga2) 3.57 0.46 0.32", "O 94 (In2Ga2) 3.76 0.10 0.08", "In 2 (5 O) 3.85 -0.13 0.07", "In 1 (5 O) 3.89 -0.19 0.08", "O 148 (In3Ga) 3.90 -0.03 -0.07", "O 156 (In3) 3.90 -0.32 0.09", "In 27 (6 O) 3.93 0.35 -0.03"]}, "initial-state_shifts_in_r²SCAN_of_the_cell's_107_O": {"mean_change_from_the_perfect_film_of_the_12_within_4_Å_eV": 0.07, "greatest_eV": {"here": 0.78, "at_the_same_sites_in_the_perfect_film": 0.6}, "number_over_+0.8_eV": {"here": 0, "at_the_same_sites_in_the_perfect_film": 0}}, "rough_addition_to_the_shifts_beside_the_defect_if_it_were_alone,_with_no_background_or_free_carriers,_as_a_point_charge_in_the_film's_calculated_static_permittivity_eV": 0.34, "mean_seconds_for_one_hole_on_16_vCPUs,_with_the_last_two_starting_from_r²SCAN's_orbitals": {"the start in PBEsol": 286, "r²SCAN": 466, "LAK": 614, "HSE06": 3000}, "run_times": ["r²SCAN ground state, with core levels and field gradients, in VASP, 2 runs (179 to 180 atoms): 510 to 1,107 s each on 16 vCPUs (AMD EPYC).", "single points with a core hole in r²SCAN, then LAK, then HSE06, in VASP, 2 runs (179 atoms): 3,631 to 5,105 s each on 16 vCPUs (AMD EPYC).", "LAK ground state, with core levels and field gradients, in VASP (179 atoms): 1,128 s on 16 vCPUs (AMD EPYC).", "HSE06 ground state, with core levels and field gradients, in VASP (179 atoms): 2,595 s on 16 vCPUs (Intel Xeon)."]}